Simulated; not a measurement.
{"series": "O in intermetallic compounds, between the sites", "what_changes": "the host", "about": "These values are gathered from the members' own records, and the series may have further members that aren't given here. A pair of members is compared in the methods that have both. The methods disagree on it if two put it in opposite orders, each by more than any stated margin, and it's otherwise too close to tell if one is within that margin. Signs are counted likewise. A percentage is null where the mean size is within the margin. Agreement between methods doesn't show that they're right.", "quantities": [{"quantity": "the static solution energy from the guest's element, in eV", "methods_and_checks": ["The guest's element is taken as O₂ gas. Calculated in VASP, in an ideal crystal, at r²SCAN's structures, which began from learned potentials' searches. The other methods are single points. We found no sound measurement for this sort of guest and host, so these values are unchecked."], "members": [{"member": "Al₃Sc", "PBEsol": -2.89, "RPBE": -2.5}, {"member": "ScAl", "PBEsol": -4.75, "RPBE": -4.09}, {"member": "TiAl", "note": "Its own record lists a doubt.", "PBEsol": -3.73, "RPBE": -3.03}, {"member": "TiAl₃", "PBEsol": -2.32, "RPBE": -1.74}, {"member": "CoAl", "note": "Its own record lists a doubt.", "PBEsol": -0.1, "RPBE": 0.38}, {"member": "CoTi", "note": "Its own record lists a doubt.", "PBEsol": -4.03, "RPBE": -3.38}, {"member": "NiAl", "PBEsol": -0.63, "RPBE": -0.25}, {"member": "Ni₂Al₃", "PBEsol": -2.52, "RPBE": -2.06}, {"member": "Ni₃Al", "note": "Its own record lists a doubt.", "PBEsol": -0.4, "RPBE": 0.02}, {"member": "CuAl₂", "PBEsol": -3.75, "RPBE": -3.27}, {"member": "NbAl₃", "PBEsol": -1.65, "RPBE": -1.08}, {"member": "Mo₃Al", "PBEsol": -0.06, "RPBE": 0.37}, {"member": "RuAl", "PBEsol": -0.78, "RPBE": -0.28}, {"member": "RuTi", "PBEsol": -1.52, "RPBE": -1.01}, {"member": "Ru₂Al₃", "PBEsol": -1.24, "RPBE": -0.76}, {"member": "RhAl", "note": "Its own record lists a doubt.", "PBEsol": 0.35, "RPBE": 0.53}, {"member": "IrAl", "note": "Its own record lists a doubt.", "PBEsol": 0.84, "RPBE": 1.17}, {"member": "PtAl₂", "note": "In the lowest interstitial at least one of the host's atoms has left its own site, which may take a high barrier. The values assume that such an atom stays near, though it may go off altogether and leave the guest with a vacancy. By the quicker settings, the guest in the undisturbed crystal lies about 0.7 eV higher, and would have a higher solution energy, a stronger binding to vacancies and perhaps a lower barrier, by up to that much. Its own record lists a doubt.", "PBEsol": -2.28, "RPBE": -1.73}, {"member": "AuAl₂", "PBEsol": -1.65, "RPBE": -1.39}]}, {"quantity": "the static migration barrier in the easiest direction, in eV"}, {"quantity": "log₁₀ of a lone interstitial's diffusivity in m²/s, in the fastest direction at 400 °C, by transition-state theory with the guest's own vibrations"}]}